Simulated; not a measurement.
{"formula": "RbAgLa2Br8", "space_group": "P2/m", "property": "band gap", "method": {"name": "HSE06, without phonons or spin–orbit coupling, but for the values that name the coupling", "program": "dft", "known_error": "In our tests on 80 compounds of Cu or Ag, HSE06 missed the measured gap by 0.35 eV on average, and was usually too narrow."}, "values": {"band_gap_eV": 3.82, "gap_type": "direct", "valence_top_at": "Γ", "conduction_bottom_at": "Γ", "least_direct_gap_eV": 3.82, "band_gap_with_spin_orbit_eV": 3.79}, "structure": {"cell": {"a": 6.906, "b": 9.128, "c": 6.931, "beta": 93.95}, "sites": [["Rb", "1a", 0, 0, 0], ["Ag", "1b", 0, 0.5, 0], ["La", "2l", 0.5, 0.2594, 0.5], ["Br", "2m", 0.2648, 0, 0.6148], ["Br", "2n", 0.2565, 0.5, 0.6444], ["Br", "4o", 0.2602, 0.2851, 0.1444]], "relaxed_in": "r²SCAN+rVV10", "starting_structure": "a calculated one from the Alexandria database"}, "ground_state": {"method": "r²SCAN+rVV10", "program": "dft", "energy_above_hull_meV_per_atom": 119, "band_gap_eV": 2.93, "magnetic_order": "none"}, "notes_on_the_results": {"notes": ["The gap with spin–orbit coupling is HSE06's, less the 0.03 eV that the coupling takes from the gap in r²SCAN on this structure."]}, "run_times": {"this_property": ["HSE06 single point with band energies (12 atoms, 24 k-points, bands at 5 k-points): 27 s on 16 vCPUs (Intel Xeon).", "r²SCAN single point, 2 runs (12 atoms): 13 s (24 k-points) and 29 s (96 k-points) on 4 vCPUs (Intel Xeon).", "r²SCAN single point with band energies (12 atoms, 24 k-points, bands at 81 k-points): 7 s on 16 vCPUs (AMD EPYC).", "r²SCAN single point with band energies (12 atoms, 24 k-points, bands at 20 k-points): 21 s on 4 vCPUs (Intel Xeon).", "r²SCAN+SOC single point with band energies (12 atoms, 24 k-points, with a search for the band edges over many further k-points): 22 s on 16 vCPUs (Intel Xeon).", "Together these used 19 vCPU-minutes.", "Of these, the runs added for a study of the band edges with spin–orbit coupling (methods run: r²SCAN, r²SCAN+SOC) used 12 vCPU-minutes.", "A calculation may also rest on runs that weren't added for it."]}}